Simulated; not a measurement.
{"title": "On bare hexagonal La₂O₃(0001), HfCl₄ converts the oxide: one La atom leaves with Cl ligands, and the rest of the reagent stays", "sort": "conversion", "process": "A model of a step in thermal atomic layer etching. Materials and reagents are varied systematically, so this pair needn't be a known or workable etch.", "surface": "bare hexagonal La₂O₃(0001). The reacting atom is one of the top La atoms, chosen for its low coordination. It starts with 6 O as neighbours.", "notation": "Each energy is that of its equation's right side less the left, so it's negative where energy is released. What isn't in square brackets is a gas.", "series": [{"series": "On oxides, HfCl₄ converts the oxide: a metal atom leaves with Cl ligands, and the rest of the reagent stays", "what_changes": "the surface", "here": "bare hexagonal La₂O₃(0001)"}, {"series": "On bare hexagonal La₂O₃(0001), a reagent converts the oxide: one La atom leaves with Cl ligands, and the rest of the reagent stays", "what_changes": "the reagent", "here": "HfCl₄"}, {"series": "On bare hexagonal La₂O₃(0001), MCl₄ converts the oxide: one La atom leaves with Cl ligands, and the rest of the reagent stays", "what_changes": "the central atom M", "here": "Hf"}], "method": {"slab": "The slab was cut from the bulk crystal, with 2 layers of five planes, of which the lowest is held. Its back is bare and relaxed. For this record DFT relaxed all but the 45 held atoms of the slab's 90 (La₃₆O₅₄), in a periodic cell of 11.79 by 11.79 Å at 120° (1.20 nm²) that is 30 Å high.", "dft": "Plane-wave PAW DFT in our DFT code, with a cutoff of 570 eV (around which the plane waves fade out), a 2×2 mesh of k-points shifted from Γ by 0.5 and 0.5 of a step, Gaussian smearing of 0.02 eV and a dipole correction. Each gas is one molecule in a box, at the same cutoff. Structures were converged on r²SCAN+rVV10's own forces, to 0.03 eV/Å unless a doubt says otherwise, by our optimiser, in which a learned potential only chooses the next point. Each energy is then a single point with a search for lower electronic states, magnetic ones included. The values in HSE06-D3(BJ), rev-vdW-DF2, RPBE and ωB97M-V are such single points on r²SCAN+rVV10's structures, and not those methods' own minima or saddles. RPBE has no dispersion term, so can put a state that dispersion binds, as it does a large adsorbed molecule, far too high.", "search": "Each changed surface was searched with the potential PET-MAD-S 1.6, learned from r²SCAN without spin, with D3(BJ) added, in 432 relaxations from random starts, short hot dynamics, ligands placed anew and hops of anions. Only forms in which every ligand is whole and bonded to some metal atom or the new centre, and no other metal atom has moved by over 1.6 Å, were counted. Those counts include a deeper search, from new starts and with more moves of anions, for the surface with 1 Hf in place of its La atom, and 1 Cl adsorbed. Molecules' shapes and spins were searched with the learned potential OrbMol-v2. DFT relaxed the lowest one or few of each, and its own lowest is given. A lower form may exist."}, "known_errors": ["This sort of step hasn't been checked against measurements on surfaces.", "A search with twice the effort and another seed led DFT to a form of one of the changed surfaces over 0.1 eV lower in 11 of 46 repeated cases (by up to 1.33 eV). Those repeats were made without any deeper search. On halides, slabs with 1.5 to 2.1 times the atoms changed 12 cases' energies by 0.076 eV on average (2.1% of their mean size), and by at most 0.22. VASP, on the same structures and where it found the same total moments, changed 26 cases' energies by 0.035 eV on average (1.3% of their mean size), and by at most 0.18. A finer k-mesh changed 24 cases' energies by 0.007 eV on average (0.2% of their mean size), and by at most 0.08.", "With two or more ligands on the atom, one search alone can miss a far lower form. ", "Molecules and crystals passed our check of the changes between like cases, against measured or tabulated enthalpies, which include the vibrations that these energies lack. r²SCAN+rVV10's mean errors, with their shares of the enthalpies' mean size, were 0.17 eV (5%) for 19 sublimations of halides, 0.10 eV (9%) for 13 gaseous dimers and adducts, 0.31 eV (33%) for 9 gas reactions that each exchange two to four F for Cl (half of it from InF₃ alone) and 0.33 eV (35%) for 4 reactions that form gaseous acetylacetonates. In the first two groups its values mostly lie above the enthalpies. On r²SCAN+rVV10's structures the four shares were 4, 8, 50 and 52% in HSE06-D3(BJ); 11, 10, 39 and 46% in rev-vdW-DF2; 43, 42, 41 and 53% in RPBE; 4, 5, 35 and 24% in ωB97M-V.", "Energies are electronic ones, extrapolated to no smearing, with no zero-point, thermal or entropy terms and no spin–orbit coupling. They hold for this slab and coverage, and the slab's size wasn't varied for this case.", "These are differences between minima. No barrier was calculated, nor any decomposition of the ligands, and each gas is the one written molecule, though some would condense or form larger ones.", "A conversion counts from the free reagent and the bare surface, so it includes the binding of all that stays. The merely adsorbed reagent may lie far lower, so a negative value doesn't show that the oxide is etched."], "values": [{"quantity": "energy of the conversion", "definition": "[the starting surface] + HfCl₄ → [the surface with 1 Hf in place of its La atom, and 1 Cl adsorbed] + LaCl₃", "eV": {"r²SCAN+rVV10": -0.73, "HSE06-D3(BJ)": -0.71, "rev-vdW-DF2": -0.45, "RPBE": -0.47, "ωB97M-V": -0.76}, "agreement": "The 4 methods with dispersion agree on the sign, and span 0.31 eV, or 42% of r²SCAN+rVV10's value. RPBE, without dispersion, has the same sign as r²SCAN+rVV10."}], "states": {"about": "All of these are r²SCAN+rVV10's, unless a key names another method. An atom's number is its place in the cell, and a bonded neighbour is any atom within about 1.3 times the sum of the covalent radii. A slab's gap and edges are those of the whole thin slab at its k-points, surface states and underside included, so they aren't the material's own. Those points omit Γ, so they can overstate even the slab's gap, and serve only to compare states. Where a molecule has no bound empty level, its LUMO is a state of its box. The dipole is the whole cell's, and is positive where its positive end is on top. Numbers differ from state to state. Positions are those of the reacting atom, its ligands and their bonded neighbours, or of the atoms around a vacancy, with the vacuum along +z.", "each": [{"state": "the starting surface", "formula": "La₃₆O₅₄", "bonded_neighbours_Å": {"La78": "O87 2.35, O90 2.35, O86 2.35, O69 2.72, O70 2.72, O72 2.72"}, "bonds_that_tie_it_to_the_surface_Å": {"La78": [2.35, 2.35, 2.35, 2.72, 2.72, 2.72]}, "bader_charges_e": {"La78": 2.09}, "gap_eV": {"r²SCAN+rVV10": 4.45, "HSE06-D3(BJ)": 5.39}, "band_edges_from_the_vacuum_eV": {"r²SCAN+rVV10": {"highest_filled": -5.74, "lowest_empty": -1.29}, "HSE06-D3(BJ)": {"highest_filled": -6.37, "lowest_empty": -0.98}}, "dipole_e_Å": 0.01}, {"state": "HfCl₄", "formula": "HfCl₄", "bonded_neighbours_Å": {"Hf1": "Cl5 2.30, Cl4 2.30, Cl2 2.30, Cl3 2.30"}, "bader_charges_e": {"Hf1": 2.39, "Cl5": -0.6}}, {"state": "the surface with 1 Hf in place of its La atom, and 1 Cl adsorbed", "formula": "HfLa₃₅O₅₄Cl", "other_starts_relaxed_by_dft_lie_higher_by_eV": [0.0, 0.0, 0.12], "bonded_neighbours_Å": {"Hf90": "O85 1.98, O89 2.02, O86 2.10, O72 2.14, O69 2.25"}, "bonds_that_tie_it_to_the_surface_Å": {"Hf90": [1.98, 2.02, 2.1, 2.14, 2.25]}, "ligands'_bonds_to_metal_atoms_Å": ["Cl: Cl91–La73 3.05, Cl91–La78 3.03, Cl91–La80 3.02"], "bader_charges_e": {"Hf90": 2.6, "Cl91": -0.78}, "gap_eV": {"r²SCAN+rVV10": 4.19, "HSE06-D3(BJ)": 5.07}, "band_edges_from_the_vacuum_eV": {"r²SCAN+rVV10": {"highest_filled": -5.95, "lowest_empty": -1.76}, "HSE06-D3(BJ)": {"highest_filled": -6.56, "lowest_empty": -1.5}}, "dipole_e_Å": -0.18}, {"state": "LaCl₃", "formula": "LaCl₃", "bonded_neighbours_Å": {"La1": "Cl3 2.58, Cl4 2.58, Cl2 2.58"}, "bader_charges_e": {"La1": 2.07, "Cl2": -0.69, "Cl3": -0.69, "Cl4": -0.69}, "homo_lumo_gap_eV": {"r²SCAN+rVV10": 4.88, "HSE06-D3(BJ)": 5.58}}]}, "run_times": ["r²SCAN+rVV10 relaxation in our DFT code, with the learned potential PET-MAD choosing the steps, 5 runs (90 to 91 atoms): 78 to 494 s each on 16 vCPUs (AMD EPYC, Intel Xeon).", "r²SCAN+rVV10 single point in our DFT code, with a search for lower electronic states, 5 runs (90 to 91 atoms): 175 to 682 s each on 16 vCPUs (AMD EPYC, Intel Xeon).", "search for low forms with the learned potential PET-MAD and D3(BJ), 4 runs (91 to 92 atoms): 1,792 to 3,474 s each on 16 vCPUs (AMD EPYC).", "search for low forms with the learned potential PET-MAD and D3(BJ) (90 atoms): 1,950 s on 32 vCPUs (AMD EPYC).", "rev-vdW-DF2 single point in our DFT code, with a search for lower electronic states, 2 runs (90 to 91 atoms): 117 to 304 s each on 16 vCPUs (AMD EPYC, Intel Xeon).", "RPBE single point in our DFT code, with a search for lower electronic states, 2 runs (90 to 91 atoms): 113 to 217 s each on 16 vCPUs (AMD EPYC).", "HSE06-D3(BJ) single point in our DFT code, with a search for lower electronic states (90 atoms): 36 s on one H200.", "ωB97M-V single point in our DFT code, with a search for lower electronic states (90 atoms): 90 s on one H200.", "search for a molecule's low forms with the learned potential OrbMol-v2, 2 runs (4 to 5 atoms): 9 to 12 s each on 8 vCPUs (AMD EPYC, Intel Xeon).", "r²SCAN+rVV10 relaxation of a molecule in our DFT code, with the learned potential OrbMol-v2 choosing the steps, 2 runs (4 to 5 atoms): 17 s each on 16 vCPUs (AMD EPYC).", "r²SCAN+rVV10 single point of a molecule in our DFT code, with a search for lower electronic states, 2 runs (4 to 5 atoms): 38 to 41 s each on 8 vCPUs (AMD EPYC).", "rev-vdW-DF2 single point of a molecule in our DFT code, with a search for lower electronic states, 2 runs (4 to 5 atoms): 23 to 26 s each on 8 vCPUs (AMD EPYC).", "RPBE single point of a molecule in our DFT code, with a search for lower electronic states, 2 runs (4 to 5 atoms): 12 to 13 s each on 8 vCPUs (AMD EPYC).", "HSE06-D3(BJ) single point of a molecule in our DFT code, with a search for lower electronic states (5 atoms): 12 s on one H100.", "ωB97M-V single point of a molecule in our DFT code, with a search for lower electronic states (5 atoms): 16 s on one H200.", "HSE06-D3(BJ) single point in our DFT code, with a search for lower electronic states (91 atoms): 29 s on one H100.", "ωB97M-V single point in our DFT code, with a search for lower electronic states (91 atoms): 198 s on one H100.", "HSE06-D3(BJ) single point of a molecule in our DFT code, with a search for lower electronic states (4 atoms): 31 s on 8 vCPUs (AMD EPYC).", "ωB97M-V single point of a molecule in our DFT code, with a search for lower electronic states (4 atoms): 78 s on 8 vCPUs (AMD EPYC)."]}